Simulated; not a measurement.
{"formula": "Ge2SiAs3", "space_group": "C2/m", "property": "phonon spectrum", "method": {"name": "harmonic phonons by finite displacements in r²SCAN+rVV10", "program": "The DFT code for the forces and phonopy 4.13 for the interpolation, with our own scripts for the force constants and sums", "known_error": "In our tests of r²SCAN on insulators without moments, the highest optical frequency at Γ, without any longitudinal shift, was typically 1.3% from the measured one (91 crystals) and the entropy at 298 K 1.2% (62), with nine in ten within about 6 and 4%, but one soft polar mode was 30% too low."}, "notes": ["The force constants are from frozen waves at 6 distinct wavevectors, on a superlattice that is at least 7 Å across.", "The LO–TO splitting is from Born charges and ε∞ found by perturbation theory with r²SCAN.", "The optical frequencies at Γ are without the shift of the longitudinal modes.", "The sums over the modes are given whether or not the crystal survives to each temperature, and leave out anharmonicity and thermal expansion.", "An instability between the calculated wavevectors could be missed, as could a weak one to a uniform strain.", "The Debye temperature is that of a Debye spectrum with the same mean frequency, and can lie far from the usual one, which rests on the sound waves.", "The dispersion's lines are in the reciprocal axes of the conventional cell, and run from Γ up to the wave that doubles the primitive cell. A point with * is interpolated, which is least sure for the lowest branches, and can make a real mode imaginary. At ζ = 0 the longitudinal modes have their shift for that direction. On a superlattice under 10 Å across, a low mode with * can be off by half or more, as one was in our test of HfVGe.", "Wavevectors q are in the reciprocal axes of the conventional cell."], "caution": "Some of these results are doubtful; see the notes after them.", "structure": {"cell": {"a": 16.115, "b": 3.741, "c": 9.607, "beta": 104.11}, "sites": [["Ge", "4i", 0.0685, 0, 0.0895], ["Ge", "4i", 0.2598, 0, 0.7049], ["Si", "4i", 0.371, 0, 0.5799], ["As", "4i", 0.0385, 0, 0.3313], ["As", "4i", 0.3406, 0, 0.3256], ["As", "4i", 0.3428, 0, 0.9547]], "relaxed_in": "r²SCAN+rVV10", "starting_structure": "a calculated one, made by putting other elements into a structure from the Materials Project or the Crystallography Open Database and relaxing it with the learned potential PET-OMat"}, "values": {"has_imaginary_modes": false, "highest_frequency_cm-1": 431, "optical_frequencies_at_gamma_cm-1": [59, 61, 65, 80, 84, 84, 96, 97, 108, 119, 132, 148, 158, 175, 178, 204, 235, 241, 249, 251, 257, 259, 264, 273, 280, 280, 293, 350, 351, 401, 405, 422, 427], "highest_longitudinal_frequency_at_gamma_cm-1": 429, "frequencies_at_zone_boundary_cm-1": {"q = (0, 0, 1/2)": [18, 32, 35, 50, 64, 71, 83, 87, 87, 93, 95, 109, 112, 135, 144, 159, 169, 185, 205, 236, 237, 249, 251, 258, 258, 269, 276, 279, 281, 295, 350, 351, 402, 403, 420, 431], "q = (1, 0, 0)": [24, 35, 44, 56, 67, 76, 80, 82, 87, 90, 97, 108, 113, 133, 141, 158, 169, 185, 204, 235, 235, 249, 250, 257, 258, 269, 276, 279, 282, 295, 350, 350, 403, 404, 418, 423], "q = (1, 0, 1/2)": [27, 34, 36, 65, 68, 71, 82, 83, 87, 98, 98, 108, 118, 134, 143, 154, 170, 177, 204, 236, 241, 249, 250, 257, 258, 264, 272, 280, 280, 294, 350, 350, 402, 403, 421, 422], "q = (1/2, 1/2, 0)": [68, 74, 81, 83, 87, 98, 101, 109, 120, 126, 127, 128, 133, 152, 153, 178, 185, 191, 203, 229, 233, 245, 246, 248, 254, 259, 264, 265, 267, 282, 363, 367, 368, 370, 422, 423], "q = (1/2, 1/2, 1/2)": [69, 80, 83, 90, 90, 97, 98, 113, 120, 122, 123, 132, 135, 149, 151, 177, 183, 190, 203, 230, 233, 245, 245, 248, 254, 259, 262, 265, 267, 282, 362, 366, 367, 368, 422, 423]}, "dispersion_cm-1": {"(ζ, 0, 0)": {"ζ = 0": [0, 0, 0, 59, 61, 65, 80, 84, 84, 96, 97, 108, 119, 133, 148, 158, 176, 178, 205, 235, 243, 249, 251, 257, 259, 264, 273, 280, 281, 293, 350, 351, 401, 405, 422, 428], "ζ = 1/2*": [17, 28, 36, 48, 62, 73, 83, 84, 85, 92, 97, 108, 117, 133, 145, 158, 172, 182, 205, 235, 239, 249, 251, 257, 258, 267, 274, 280, 281, 294, 350, 350, 402, 405, 420, 425], "ζ = 1": [24, 35, 44, 56, 67, 76, 80, 82, 87, 90, 97, 108, 113, 133, 141, 158, 169, 185, 204, 235, 235, 249, 250, 257, 258, 269, 276, 279, 282, 295, 350, 350, 403, 404, 418, 423]}, "(0, ζ, 0)": {"ζ = 0": [0, 0, 0, 59, 61, 65, 80, 84, 84, 96, 97, 109, 119, 132, 148, 158, 175, 178, 204, 235, 241, 249, 251, 259, 260, 264, 273, 280, 280, 293, 350, 357, 401, 405, 422, 427], "ζ = 1/2*": [68, 77, 82, 86, 87, 88, 107, 109, 122, 122, 127, 127, 134, 152, 153, 178, 184, 192, 203, 229, 233, 245, 245, 248, 254, 260, 261, 266, 266, 282, 363, 367, 369, 369, 422, 423], "ζ = 1": [24, 35, 44, 56, 67, 76, 80, 82, 87, 90, 97, 108, 113, 133, 141, 158, 169, 185, 204, 235, 235, 249, 250, 257, 258, 269, 276, 279, 282, 295, 350, 350, 403, 404, 418, 423]}, "(0, 0, ζ)": {"ζ = 0": [0, 0, 0, 59, 61, 65, 80, 84, 84, 96, 97, 108, 119, 134, 148, 158, 175, 178, 206, 235, 243, 249, 251, 257, 259, 264, 274, 280, 280, 293, 350, 351, 402, 405, 422, 429], "ζ = 1/4*": [14, 20, 39, 45, 59, 73, 82, 84, 85, 96, 97, 109, 115, 134, 146, 158, 171, 182, 206, 235, 239, 249, 251, 257, 258, 267, 275, 280, 281, 294, 350, 351, 402, 404, 421, 430], "ζ = 1/2": [18, 32, 35, 50, 64, 71, 83, 87, 87, 93, 95, 109, 112, 135, 144, 159, 169, 185, 205, 236, 237, 249, 251, 258, 258, 269, 276, 279, 281, 295, 350, 351, 402, 403, 420, 431]}}, "density_of_states": {"bin_width_cm-1": 25, "percent_of_modes": [1, 3, 6, 12, 9, 8, 6, 5, 2, 9, 17, 5, 0, 0, 7, 3, 6, 1]}, "mean_frequency_cm-1": 204, "mean_frequency_by_element_cm-1": {"Ge": 193, "Si": 337, "As": 168}, "debye_temperature_of_the_mean_frequency_K": 392, "widest_gap_cm-1": 55, "branch_groups": [{"branches": 18, "range_cm-1": [0, 192], "kinetic_energy_percent": {"As": 66, "Ge": 28}}, {"branches": 1, "range_cm-1": [198, 207], "kinetic_energy_percent": {"As": 75, "Ge": 25}}, {"branches": 11, "range_cm-1": [229, 295], "kinetic_energy_percent": {"Ge": 57, "As": 41}}, {"branches": 4, "range_cm-1": [350, 405], "kinetic_energy_percent": {"Si": 81, "As": 16}}, {"branches": 2, "range_cm-1": [418, 431], "kinetic_energy_percent": {"Si": 80, "Ge": 11}}], "zero_point_energy_meV_per_atom": 38.0, "vibrational_free_energy_meV_per_atom": {"50 K": 37, "100 K": 34, "200 K": 17, "298 K": -11, "600 K": -136, "1000 K": -361}, "vibrational_entropy_J_per_K_mol_atoms": {"50 K": 3.6, "100 K": 10.4, "200 K": 22.3, "298 K": 30.9, "600 K": 47.5, "1000 K": 60.0}, "isochoric_heat_capacity_J_per_K_mol_atoms": {"50 K": 6.4, "100 K": 13.6, "200 K": 20.4, "298 K": 22.6, "600 K": 24.3, "1000 K": 24.7}, "isochoric_specific_heat_at_298_K_J_per_g_K": 0.341, "mean_on_site_force_constant_N_per_m": {"Ge": 195, "Si": 209, "As": 155}, "rms_displacement_along_one_axis_at_298_K_Å": {"Ge": 0.104, "Si": 0.102, "As": 0.106}, "rms_displacement_along_one_axis_at_0_K_Å": {"Ge": 0.042, "Si": 0.05, "As": 0.043}, "rms_displacement_by_axis_at_298_K_Å": {"Ge": {"a": 0.12, "b": 0.091, "c": 0.109}, "Si": {"a": 0.115, "b": 0.092, "c": 0.102}, "As": {"a": 0.117, "b": 0.096, "c": 0.108}}}, "ground_state": {"method": "r²SCAN+rVV10", "program": "dft", "energy_above_hull_meV_per_atom": 4, "magnetic_order": "none"}, "notes_on_the_results": {"notes": ["The zone's boundary is listed only where a wave doubles the cell. The softest mode there has 60% of its kinetic energy on As and 38% on Ge.", "The displacements are rough, since they rest on long waves that slide layers, chains or molecules past one another.", "The remaining notes are on the crystal's structure and ground state.", "At its size, the gap in r²SCAN+rVV10 is typically 20 to 40% too narrow, by our tests, and can be under half the real one."]}, "run_times": {"this_property": ["r²SCAN+rVV10 single point, 97 runs: from 10 s (12 atoms, 192 k-points) to 59 s (24 atoms, 96 k-points) on 16 vCPUs (AMD EPYC), summing to 60 min.", "r²SCAN DFPT permittivity and Born charges with their ground state (12 atoms, 96 k-points, 432-point k-mesh for the density and further k-points of its own for the field's response): 2.2 min on 16 vCPUs (AMD EPYC).", "phonopy, phonon spectrum and thermal properties from given force constants (12 atoms): 3 s on 4 vCPUs (AMD EPYC).", "phonopy, phonon density of states from given force constants (12 atoms): 2 s on 4 vCPUs (AMD EPYC).", "phonopy, phonon dispersion from given force constants (12 atoms): 1 s on 4 vCPUs (AMD EPYC).", "Together these used 17 vCPU-hours."]}}